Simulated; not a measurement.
{"formula": "Al4Sb3As", "space_group": "P-43m", "property": "self-trapping of a carrier as a small polaron", "of": {"carrier": "electron"}, "method": {"name": "r²SCAN+rVV10 supercell at one k-point, searched from several distortions in PBEsol, with the carrier's self-interaction avoided by taking its energy from an orbital of the distorted, neutral cell and its forces from a run with a twentieth of it", "program": "VASP 6.6.1, with our DFT code for the permittivities", "known_error": "In 34 cases in oxides and halides, of which only three were free holes, it agreed with measurement on whether a carrier traps itself."}, "notes": ["A starting distortion around a single atom was calculated for Al, and for no other element.", "The values leave out spin–orbit coupling.", "The remaining notes are on the crystal's structure and ground state.", "Without spin–orbit coupling, a narrow gap in r²SCAN+rVV10 of a compound of Sb, Te, Hg or Tl can be too wide as well as too narrow.", "With spin–orbit coupling a gap in r²SCAN+rVV10 is usually too narrow, so it needn't be nearer the real one than the gap without."], "values": {"trapping_energy_eV": 0.0}, "structure": {"cell": {"a": 6.035}, "sites": [["Al", "4e", 0.2402, 0.2402, 0.2402], ["Sb", "3c", 0, 0.5, 0.5], ["As", "1a", 0, 0, 0]], "relaxed_in": "r²SCAN+rVV10", "starting_structure": "an ordered model of a disordered alloy, made by putting other elements into a structure from the Materials Project or the Crystallography Open Database and relaxing it with the learned potential PET-OMat"}, "ground_state": {"method": "r²SCAN+rVV10", "program": "our DFT code", "energy_above_hull_meV_per_atom": 25, "magnetic_order": "none"}, "notes_on_the_results": {"notes": ["The supercell has 48 atoms, and its images lie 10.5 Å apart. In that cell, at one mean-value k-point, away from Γ, VASP relaxed two starting distortions with PBEsol, in which none bound the electron, and then the likeliest of them with r²SCAN+rVV10. In r²SCAN+rVV10, at that k-point, the undistorted cell's lowest empty orbital is 54% on Al, 32% on Sb and 14% on As, counting only what lies within spheres about the atoms, which would miss much of it if it is s-like.", "No self-trapped electron was found. From the likeliest starting structure it spread too far to count as localised in both functionals, even when the forces that it exerts on the atoms were artificially increased. So the trapping energy is given as 0. A large polaron, wider than the cell, isn't ruled out."]}, "run_times": {"this_property": ["Our DFT code, r²SCAN single point, 2 runs (8 atoms): 6 s (54 k-points) and 7 s (256 k-points) on 4 vCPUs (AMD EPYC).", "Our DFT code, r²SCAN single point with band energies, 2 runs (8 atoms, 54 k-points): 5 s (bands at 4 k-points) and 6 s (bands at 19 k-points) on 4 vCPUs (AMD EPYC).", "Our DFT code, r²SCAN DFPT Γ-point phonons, permittivity and Born charges with their ground state (8 atoms, 5×5×5 k-mesh, 5×5×5 k-mesh for the density and further k-points of its own for the field's response): 25 s on 16 vCPUs (AMD EPYC)."]}}